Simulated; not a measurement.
{"formula": "Zr4TiCu", "space_group": "P4/mmm", "property": "Bader charges", "method": {"name": "r²SCAN, with Bader's analysis of the density", "program": "our DFT code", "known_error": "In our tests on over 100 crystals, our DFT code's and VASP's mean charges of an element differed by 0.01 e in the median, and by about 0.3 e at most, in perchlorates, where our DFT code's match a calculation with all the electrons."}, "notes": ["Sites are numbered by element in the order of the structure's list, and are given only where an element's atoms differ by 0.05 e or more.", "A Bader charge is not an oxidation state: in a salt it's usually smaller, and in an alloy it also counts how the atoms share the space.", "Our own script averages the atoms' charges, and gives any maximum of the density on a bond between two like atoms of a non-metal or metalloid to those atoms.", "Electrons between the atoms, as in an electride, count as an atom's unless the density has a maximum there.", "The remaining notes are on the crystal's structure and ground state.", "r²SCAN can give a metal moments that are too large, or that the real one lacks, and can choose the wrong order."], "structure": {"cell": {"a": 3.229, "c": 11.795}, "sites": [["Zr", "2g", 0, 0, 0.355], ["Zr", "2h", 0.5, 0.5, 0.1701], ["Ti", "1a", 0, 0, 0], ["Cu", "1d", 0.5, 0.5, 0.5]], "relaxed_in": "r²SCAN", "starting_structure": "a calculated one from the Alexandria database"}, "values": {"mean_charges_e": {"Zr": 0.33, "Ti": -0.08, "Cu": -1.26}, "charges_of_unlike_sites_e": {"Zr1": 0.49, "Zr2": 0.18}, "mean_basin_volumes_Å3": {"Zr": 21.0, "Ti": 19.3, "Cu": 19.8}}, "ground_state": {"method": "r²SCAN", "program": "our DFT code", "energy_above_hull_meV_per_atom": 54, "magnetic_order": "antiferromagnetic"}, "run_times": {"this_property": ["Our DFT code, r²SCAN single point with Bader charges (12 atoms, 384 k-points, spin-polarised): 34 s on 16 vCPUs (AMD EPYC)."]}}